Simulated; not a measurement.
{"formula": "InGa3N4", "space_group": "Cm", "property": "point defect", "of": {"defect": "N on In's site"}, "method": {"name": "r²SCAN supercell at one k-point, searched from several starting structures in PBEsol, corrected for its size, and set against HSE06's band edges", "program": "VASP 6.6.1, with our DFT code for the band edges and the permittivity, and pydefect 0.10.1 for the correction", "known_error": "This sort of defect wasn't checked systematically, but donors' levels deeper than 0.1 eV were 0.4 eV from measured ones on average, and anion vacancies' 0.6 eV; formation energies were 0.5 eV off for Schottky and Frenkel pairs, nearly all in halides, and a like calculation of neutral oxygen vacancies was 0.8 eV off."}, "notes": ["Charges from +2 to 0 were calculated, in a supercell of 72 atoms whose images lie 9.8 Å apart. There, at one mean-value k-point, away from Γ, VASP relaxed nine defect structures with PBEsol, and then, with r²SCAN, the best at each charge that the defect held. A relaxation stops, often at its first step in the second functional, once it is predicted to gain under 4 meV more in the first or 8 meV in the second, and that gain is counted. One that runs out of steps may have up to 50 meV left. The size correction (after Kumagai and Oba) uses a static permittivity of 10.6 to 11.5 by axis.", "Only the nearest neighbours are listed, so longer bonds may be left out.", "The remaining notes are on the crystal's structure and ground state.", "The gap in r²SCAN is typically 20 to 30% too narrow, by our tests."], "caution": "Some of these results are doubtful; see the notes after them.", "values": {"host_band_gap_eV": 2.18, "stable_charges": null, "transition_levels": [{"charges": "+2/+1", "above_valence_band_eV": null, "below_conduction_band_eV": null}, {"charges": "+1/0", "above_valence_band_eV": 1.74, "below_conduction_band_eV": 0.44}], "formation_energy_with_fermi_level_at_valence_band_top_eV": {"+2": null, "+1": 4.66, "0": 6.4}, "formation_energy_with_fermi_level_in_mid_gap_eV": 5.75, "growth_for_these_energies": {"chemical_potentials_from_elements_at_0_K_eV": {"N": -0.2, "In": 0.0}, "in_equilibrium_with": ["the phases into which the crystal would decompose, in its place", "elemental In", "solid GaN from the Materials Project"]}, "unpaired_electrons": {"+2": 0, "+1": 1, "0": 0}, "capture_of_a_carrier": {"charge_before": 0, "captures": "hole", "zero_phonon_line_eV": 1.74, "relaxation_energy_eV": 0.4, "mean_phonon_energy_meV": 55, "huang_rhys_factor": 7.3, "classical_barrier_to_nonradiative_capture_eV": 1.11, "emission_peak_if_radiative_eV": 1.34, "emission_width_at_300_K_eV": 0.39}}, "structure": {"cell": {"a": 12.063, "b": 3.266, "c": 5.681, "beta": 117.8}, "sites": [["In", "2a", 0, 0, 0], ["Ga", "2a", 0.2459, 0, 0.5812], ["Ga", "2a", 0.4981, 0, 0.5038], ["Ga", "2a", 0.7542, 0, 0.0913], ["N", "2a", 0.1994, 0, 0.1997], ["N", "2a", 0.4265, 0, 0.7427], ["N", "2a", 0.6864, 0, 0.6925], ["N", "2a", 0.9374, 0, 0.2919]], "relaxed_in": "r²SCAN", "starting_structure": "an ordered model of a disordered alloy, made by putting other elements into a structure from the Materials Project or the Crystallography Open Database and relaxing it with the learned potential PET-OMat"}, "ground_state": {"method": "r²SCAN", "program": "our DFT code", "energy_above_hull_meV_per_atom": 55, "magnetic_order": "none"}, "notes_on_the_results": {"notes": ["Aligned by the mean electrostatic potential, HSE06's valence-band top lies 0.54 eV below r²SCAN's, and its conduction-band bottom 0.25 eV above r²SCAN's, whose gap is 1.39 eV with the supercell's settings. Unless it is said below, a deep level stays put while those edges move, so its depth changes by that edge's shift.", "At a charge of +2, it has 4 N at 1.48 to 1.79 Å, where In had 4 N at 2.09 to 2.13 Å. At a charge of +1, with one unpaired electron and 67% of the atoms' spin on two N, it has 3 N at 1.44 to 1.47 Å, where In had 4 N at 2.09 to 2.13 Å, and lies 0.4 Å off the site. At a charge of 0, it has 3 N at 1.47 to 1.52 Å, where In had 4 N at 2.09 to 2.13 Å, and lies 0.4 Å off the site.", "By these energies the crystal can't form from N₂ at 1000 K and 1 bar (−1.03 eV for N), so, of the growths that its competing phases allow, the one that needs the least of that gas is taken, whether or not it is the best. These energies put the crystal 55 meV per atom above its competing phases of other formulas, so it is taken as level with them, which narrows the chemical potentials' range or fixes them.", "At a charge of 0 the defect can capture a hole from the valence-band top, which frees 1.74 eV. The atoms then move, by 1.6 amu^½ Å in mass-weighted distance, and give 0.40 eV to phonons, so the emission peaks at 1.34 eV. Of that relaxation, 0.14 eV is the correction for the cell's size, mostly for the ions' polarisation beyond it. The motion and its forces are only those within the cell. By the forces that set off that motion, the phonons' mean energy is 55 meV, and so the Huang–Rhys factor is 7.3. That makes the band 0.35 eV wide at half its height in the cold, and 0.39 eV at 300 K. The two states' parabolas cross 1.1 eV up, which is the classical barrier to capture without light. Any error in HSE06's gap passes into these energies. Stiff modes rule the phonons' mean energy, so the Huang–Rhys factor is a lower bound. In our tests in GaN, this method's emission peaks were 0.15 to 0.9 eV too low.", "No run was made at a negative charge, since the search stops where PBEsol shows no level of the defect's own for more electrons, so such a state isn't ruled out.", "A separate search, for the crystal's doping limits, found this defect lower, with a formation energy at the valence-band top of 3.65 eV at a charge of +3 and 3.92 eV at +2. So which charges are stable isn't settled, nor is any level or energy that this undercuts.", "These numbers aren't settled, and are only for information. The charges that came out stable are +2, +1 and 0. With the Fermi level at the valence-band top, the formation energy came out at 4.39 eV at a charge of +2. Counted from the valence-band top, the runs put the level (+2/+1) at 0.27 eV.", "No growth is in equilibrium with so unstable a crystal. Its own atoms' chemical potentials are on average 0.06 eV higher than those that are used, and one element's may be several times that, which would shift the formation energies, but not the levels."]}, "run_times": {"this_property": ["Our DFT code, r²SCAN single point (8 atoms, 96 k-points): 4 s on 4 vCPUs (AMD EPYC).", "Our DFT code, HSE06 single point with band energies (8 atoms, 225 k-points, bands at 1 k-point): 77 s on 16 vCPUs (AMD EPYC).", "Our DFT code, r²SCAN single point with band energies (8 atoms, 225 k-points, bands at 4 k-points): 9 s on 4 vCPUs (AMD EPYC).", "Our DFT code, r²SCAN DFPT Γ-point phonons, permittivity and Born charges with their ground state (8 atoms, 240 k-points, 1,080-point k-mesh for the density and further k-points of its own for the field's response): 61 s on 16 vCPUs (AMD EPYC).", "pydefect, finite-size charge corrections, 8 runs: 2 to 3 s each on 4 vCPUs, summing to 17 s.", "Its runs, timed or not, include those on the perfect crystal, and any on an element, but not those behind its hull of competing phases."]}}